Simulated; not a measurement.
{"material": "amorphous SiO₂/largely crystalline HfO₂ with an oxide layer of 50% La and 50% Mg", "family": "dipole layers between amorphous silica and largely crystalline hafnia", "design": {"dopant": "La", "codopant": "Mg", "share": 50}, "added_cations_1e14_per_cm2": {"La": 3.63, "Mg": 3.63}, "method": "Learned potentials made this structure. NEP89 quenched the two films, and PET-MAD relaxed them, and then, with every mass set to 25 u, melted the middle of the stack at 5000 K, held it at 3200 K for 4.5 ps, cooled it to 1400 K in 9 ps and then to 100 K, and relaxed it. r²SCAN at 500 eV (PAW, Γ point, dipole correction) then relaxed it for up to 12 steps, towards 0.12 eV/Å. Atoms tagged 0 stayed where the potentials put them, and those tagged 2 moved as one body. The undoped stacks' and crystalline oxides' values were calculated beforehand in the DFT code, with the same PAW files. A threshold shift is the vacuum step of a blank, which is the same stack with a layer of HfO₂, less this stack's.", "check_against_measurements": "This method missed its check: for six elements, differences between mean shifts were 0.32 V off, where 0.25 was allowed and predicting no change gives 0.44. That supports a large change's direction, and not its size. The other quantities are unchecked.", "limits": "There is no silicon channel, gate metal or fixed charge, and the layer was put at the interface by hand. The potentials have no explicit long-range electrostatics. PET-MAD's energies favour large dipoles more than r²SCAN's do, so it probably exaggerates differences between layers. The slab's free faces can set its gap. The melt's height is fixed by an assumed volume for each oxide, which the added thickness mostly repeats.", "note": "This is one small glass. Its step scatters from glass to glass by 0.6 to 1.2 V, depending on the layer, so only the mean of many is a prediction. A state's shares are as the DFT code divides it among the atoms, and another division would give other shares.", "zero_of_the_shifts": "The blank only adds HfO₂ to HfO₂, which should shift nothing, yet its vacuum step lies 0.26 ± 0.05 V from that of the stack with no layer, for an unknown cause. So the zero of these shifts is unsure by about that much, and those from the blank were mostly more negative than the measured ones.", "threshold_shift_of_all_cells_V": {"mean": -0.512, "standard_error": 0.077, "cells": 128, "mean_from_the_stack_with_no_layer": -0.247}, "r2SCAN": {"vacuum_step_hafnia_less_silica_eV": -0.956, "slab_gap_eV": 4.138, "highest_filled_state_shares": {"O": 0.94, "Si": 0.04, "Hf": 0.0, "Mg": 0.01, "La": 0.0}, "lowest_empty_state_shares": {"O": 0.4, "Si": 0.0, "Hf": 0.6, "Mg": 0.0, "La": 0.0}, "threshold_shift_V": -0.472, "largest_force_left_eV_per_angstrom": 0.06, "dopants": {"La": {"effective_coordination_number": 4.66, "oxygen_bond_angstrom": 2.354, "share_of_its_oxygens_on_Si": 0.5, "share_of_its_oxygens_on_Hf": 0.5}, "Mg": {"effective_coordination_number": 3.68, "oxygen_bond_angstrom": 1.954, "share_of_its_oxygens_on_Si": 0.54, "share_of_its_oxygens_on_Hf": 0.38}}, "Si_O_Si_bridges": 39, "oxygens_on_one_Si": 18, "O_O_bonds": 0}, "structure_from_the_learned_potentials": {"cell_angstrom": [10.5, 10.5, 29.0], "elements": "O Si Si Si O O O Si O O O Si Si O Si O Si Si Si O Si O O Si O O O Si Si O O O O O Si O O Si O O Si O O O O Si O O Si O O O O Si O Si O O O Si Si O O Si O O O O O O O O O O O O O O O Hf O O O Hf O O O Hf O O Hf O Hf O O O O Hf O O O Hf O O Hf O O Hf Hf Hf O O O Hf O Hf O O O O O Hf Hf Hf Hf O O O Hf Hf O O Hf O O O Hf Hf Hf O Hf O O O O Mg Mg La Mg O O La La La O O O O O Mg O O", "tags": "001111000001101110010001101001100011101001111100110101001111100011011110122121111112121212212111211222211221211221212212121221111222122211212221111111111111111111", "positions_angstrom": [[3.377, 3.662, 5.962], [4.443, 4.417, 6.946], [7.158, 6.584, 9.142], [3.535, 0.183, 12.588], [9.398, 9.068, 11.602], [3.275, 3.888, 14.02], [4.053, 10.207, 8.411], [3.452, 9.07, 7.408], [10.32, 10.194, 5.776], [0.429, 7.787, 7.059], [9.6, 4.135, 7.274], [3.71, 8.121, 13.761], [4.481, 0.2, 9.866], [0.727, 4.237, 5.318], [4.011, 5.333, 13.884], [4.498, 1.783, 10.011], [10.352, 3.46, 15.359], [1.226, 7.245, 8.408], [0.24, 4.218, 8.392], [10.425, 0.01, 13.748], [5.361, 7.169, 6.89], [0.87, 9.965, 8.231], [9.397, 2.346, 5.285], [9.52, 8.626, 10.051], [0.444, 1.086, 10.299], [4.699, 8.564, 6.504], [9.911, 2.776, 12.084], [9.644, 3.925, 5.687], [10.428, 0.563, 8.906], [3.061, 6.617, 13.505], [9.156, 10.029, 9.225], [4.219, 6.012, 6.823], [7.773, 5.666, 7.918], [6.551, 6.678, 5.898], [2.372, 2.525, 13.918], [6.306, 3.502, 11.223], [10.042, 3.863, 9.786], [0.819, 9.331, 6.731], [5.005, 0.411, 13.222], [2.749, 7.837, 8.246], [1.814, 3.294, 6.165], [8.252, 7.653, 9.694], [2.724, 1.569, 15.166], [5.073, 8.195, 12.983], [7.794, 5.069, 12.777], [3.449, 6.92, 16.239], [6.019, 4.172, 6.554], [0.948, 5.666, 8.504], [6.216, 0.493, 14.375], [6.028, 10.257, 10.02], [9.992, 1.498, 7.652], [0.842, 2.943, 14.172], [1.41, 1.772, 5.755], [6.486, 4.933, 11.856], [2.364, 9.515, 6.28], [7.235, 5.285, 6.408], [4.425, 5.759, 15.467], [5.221, 5.261, 12.843], [0.414, 7.876, 9.694], [0.251, 3.924, 11.315], [9.247, 5.598, 13.269], [4.112, 3.984, 8.471], [5.928, 7.349, 8.418], [10.37, 1.303, 6.071], [10.326, 5.324, 12.088], [1.819, 3.811, 11.094], [1.483, 3.366, 7.763], [5.75, 0.329, 15.95], [3.594, 10.084, 11.091], [9.062, 7.09, 13.808], [6.609, 5.987, 10.565], [8.346, 4.826, 5.292], [1.518, 9.024, 19.513], [3.485, 5.346, 21.898], [10.484, 0.095, 21.894], [8.691, 1.39, 20.122], [6.983, 7.874, 21.707], [5.212, 3.293, 16.475], [5.207, 1.522, 19.887], [3.444, 7.893, 19.532], [5.219, 7.097, 20.098], [1.921, 1.428, 20.095], [6.84, 6.674, 17.933], [10.484, 3.872, 23.283], [6.768, 2.009, 14.251], [8.733, 2.579, 23.655], [1.134, 9.924, 16.698], [1.734, 1.209, 22.177], [8.807, 3.772, 19.123], [5.233, 7.831, 23.663], [3.485, 3.871, 23.28], [8.924, 8.759, 15.987], [5.236, 1.208, 22.177], [1.957, 6.423, 16.365], [1.897, 6.537, 19.837], [7.062, 1.759, 17.809], [3.483, 2.62, 21.694], [1.88, 0.116, 18.338], [6.534, 9.585, 18.663], [1.738, 5.019, 23.714], [3.484, 0.093, 21.891], [8.734, 6.464, 22.194], [1.733, 2.578, 23.648], [7.327, 9.903, 13.916], [1.503, 5.224, 17.982], [8.734, 10.275, 23.711], [10.485, 5.348, 21.902], [7.117, 7.841, 19.496], [10.483, 9.128, 23.29], [9.823, 0.816, 12.026], [3.717, 8.274, 15.402], [5.234, 2.577, 23.649], [10.477, 2.624, 21.696], [7.094, 2.816, 16.007], [5.235, 5.018, 23.713], [10.423, 7.681, 19.593], [10.475, 7.875, 21.708], [8.731, 7.832, 23.669], [1.496, 3.845, 19.509], [6.983, 2.622, 21.695], [5.634, 4.09, 19.242], [8.734, 1.212, 22.18], [7.169, 2.769, 19.602], [5.236, 6.46, 22.191], [6.986, 3.871, 23.282], [9.013, 8.849, 18.915], [3.395, 1.596, 17.946], [0.185, 1.31, 18.196], [5.311, 0.418, 17.99], [3.484, 9.127, 23.286], [6.986, 5.347, 21.899], [1.735, 10.274, 23.708], [10.348, 2.616, 19.605], [5.233, 10.274, 23.709], [1.731, 7.832, 23.661], [8.736, 5.02, 23.715], [5.475, 5.103, 17.53], [3.421, 2.867, 19.548], [6.984, 9.126, 23.289], [9.644, 4.793, 14.681], [1.734, 6.461, 22.191], [6.985, 0.094, 21.894], [3.482, 7.872, 21.706], [9.181, 2.459, 15.831], [7.204, 4.747, 16.36], [3.35, 2.889, 16.468], [9.159, 9.019, 14.09], [6.827, 9.056, 11.789], [1.522, 10.402, 14.912], [10.369, 6.383, 18.071], [3.795, 9.598, 18.486], [8.744, 6.588, 16.387], [6.98, 1.977, 9.906], [8.958, 0.005, 17.307], [3.396, 4.318, 17.936], [2.764, 9.482, 13.449], [7.928, 0.839, 11.552], [2.63, 1.545, 12.627], [4.08, 6.894, 17.741], [3.225, 3.254, 9.924], [8.701, 6.682, 20.179], [0.786, 3.887, 16.633]]}, "structure_after_r2SCAN": {"cell_angstrom": [10.5, 10.5, 29.0], "elements": "O Si Si Si O O O Si O O O Si Si O Si O Si Si Si O Si O O Si O O O Si Si O O O O O Si O O Si O O Si O O O O Si O O Si O O O O Si O Si O O O Si Si O O Si O O O O O O O O O O O O O O O Hf O O O Hf O O O Hf O O Hf O Hf O O O O Hf O O O Hf O O Hf O O Hf Hf Hf O O O Hf O Hf O O O O O Hf Hf Hf Hf O O O Hf Hf O O Hf O O O Hf Hf Hf O Hf O O O O Mg Mg La Mg O O La La La O O O O O Mg O O", "tags": "001111000001101110010001101001100011101001111100110101001111100011011110122121111112121212212111211222211221211221212212121221111222122211212221111111111111111111", "positions_angstrom": [[3.377, 3.662, 5.962], [4.443, 4.417, 6.946], [7.188, 6.614, 9.123], [3.806, 0.12, 12.606], [9.47, 9.052, 11.597], [3.591, 3.828, 14.078], [4.053, 10.207, 8.411], [3.452, 9.07, 7.408], [10.32, 10.194, 5.776], [0.429, 7.787, 7.059], [9.6, 4.135, 7.274], [3.946, 8.057, 13.739], [4.646, 0.186, 9.813], [0.727, 4.237, 5.318], [4.285, 5.289, 13.886], [4.67, 1.766, 9.989], [10.704, 3.429, 15.296], [1.226, 7.245, 8.408], [0.24, 4.218, 8.392], [10.64, -0.013, 13.724], [5.361, 7.169, 6.89], [0.87, 9.965, 8.231], [9.397, 2.346, 5.285], [9.562, 8.634, 10.041], [0.454, 1.068, 10.303], [4.699, 8.564, 6.504], [10.007, 2.764, 12.121], [9.644, 3.925, 5.687], [10.428, 0.563, 8.906], [3.28, 6.549, 13.563], [9.165, 10.037, 9.225], [4.219, 6.012, 6.823], [7.773, 5.666, 7.918], [6.551, 6.678, 5.898], [2.675, 2.479, 13.908], [6.6, 3.531, 11.11], [10.086, 3.822, 9.796], [0.819, 9.331, 6.731], [5.269, 0.338, 13.259], [2.749, 7.837, 8.246], [1.814, 3.294, 6.165], [8.296, 7.69, 9.626], [2.988, 1.517, 15.159], [5.234, 8.1, 12.85], [7.979, 5.125, 12.759], [3.949, 6.891, 16.223], [6.019, 4.172, 6.554], [0.948, 5.666, 8.504], [6.519, 0.399, 14.373], [6.191, 10.233, 9.843], [9.992, 1.498, 7.652], [1.15, 2.923, 14.071], [1.41, 1.772, 5.755], [6.695, 4.938, 11.806], [2.364, 9.515, 6.28], [7.235, 5.285, 6.408], [4.853, 5.715, 15.406], [5.4, 5.182, 12.759], [0.447, 7.883, 9.7], [0.358, 3.867, 11.3], [9.471, 5.557, 13.247], [4.112, 3.984, 8.471], [5.928, 7.349, 8.418], [10.37, 1.303, 6.071], [10.506, 5.296, 12.034], [1.914, 3.704, 11.064], [1.483, 3.366, 7.763], [6.073, 0.237, 15.938], [3.882, 10.034, 11.105], [9.388, 7.035, 13.826], [6.712, 6.047, 10.572], [8.346, 4.826, 5.292], [2.056, 8.948, 19.484], [4.046, 5.272, 21.85], [11.045, 0.021, 21.847], [9.229, 1.302, 20.058], [7.545, 7.799, 21.66], [5.682, 3.246, 16.398], [5.753, 1.435, 19.852], [3.983, 7.8, 19.498], [5.766, 7.002, 20.058], [2.469, 1.337, 20.045], [7.361, 6.601, 17.912], [11.046, 3.798, 23.236], [7.156, 1.878, 14.231], [9.294, 2.504, 23.607], [1.583, 9.796, 16.689], [2.296, 1.135, 22.13], [9.336, 3.684, 19.077], [5.795, 7.757, 23.615], [4.046, 3.797, 23.232], [9.28, 8.764, 15.941], [5.797, 1.134, 22.13], [2.463, 6.406, 16.405], [2.441, 6.451, 19.782], [7.545, 1.702, 17.735], [4.044, 2.546, 21.646], [2.408, 0.02, 18.284], [7.092, 9.517, 18.621], [2.299, 4.944, 23.666], [4.045, 0.019, 21.844], [9.296, 6.39, 22.147], [2.295, 2.504, 23.6], [7.548, 9.763, 13.856], [1.973, 5.132, 17.921], [9.296, 10.201, 23.664], [11.046, 5.274, 21.854], [7.665, 7.763, 19.461], [11.045, 9.054, 23.242], [9.905, 0.812, 12.065], [4.154, 8.235, 15.357], [5.796, 2.503, 23.602], [11.038, 2.55, 21.648], [7.548, 2.767, 15.945], [5.796, 4.943, 23.665], [10.969, 7.602, 19.547], [11.037, 7.801, 21.661], [9.293, 7.758, 23.622], [2.018, 3.756, 19.453], [7.544, 2.547, 21.647], [6.147, 3.994, 19.171], [9.295, 1.137, 22.132], [7.698, 2.69, 19.546], [5.798, 6.386, 22.143], [7.547, 3.796, 23.235], [9.552, 8.745, 18.858], [3.922, 1.515, 17.895], [0.745, 1.26, 18.133], [5.819, 0.322, 17.989], [4.046, 9.052, 23.239], [7.548, 5.272, 21.852], [2.297, 10.2, 23.66], [10.879, 2.532, 19.561], [5.795, 10.199, 23.661], [2.293, 7.758, 23.614], [9.298, 4.945, 23.668], [5.966, 5.043, 17.482], [3.941, 2.792, 19.487], [7.546, 9.052, 23.241], [9.904, 4.704, 14.617], [2.296, 6.387, 22.144], [7.547, 0.019, 21.847], [4.043, 7.797, 21.658], [9.612, 2.358, 15.797], [7.676, 4.692, 16.325], [3.856, 2.775, 16.391], [9.385, 8.959, 14.023], [6.922, 9.059, 11.704], [1.741, 10.362, 14.892], [10.876, 6.314, 18.036], [4.322, 9.513, 18.477], [9.223, 6.579, 16.374], [7.174, 1.928, 9.819], [9.448, -0.038, 17.325], [3.886, 4.243, 17.867], [3.002, 9.427, 13.455], [8.021, 0.819, 11.545], [2.95, 1.51, 12.614], [4.648, 6.857, 17.685], [3.372, 3.206, 9.963], [9.25, 6.604, 20.139], [1.142, 3.913, 16.538]]}, "run_times": ["melt and quench of 2 cells with the learned potential PET-MAD, 64 runs (162 atoms): 2,331 to 4,431 s each on 4 vCPUs (AMD EPYC, Intel Xeon).", "r²SCAN relaxation, 128 runs (162 atoms): 132 to 919 s each on 16 vCPUs (AMD EPYC, Intel Xeon).", "HSE06 single point, 4 runs (162 atoms): 407 to 680 s each on 16 vCPUs (AMD EPYC, Intel Xeon)."]}